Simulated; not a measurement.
{"formula": "CePdIn4", "space_group": "Cmcm", "property": "surface energy and work function", "of": {"face": "(1 1 2)", "termination": "In, with Pd at 0.15 Å and CeIn2 at 0.53 Å beneath it as cut"}, "method": {"name": "r²SCAN on a slab", "program": "dft", "known_error": "In our r²SCAN tests on four faces of Fe and Ni, work functions were 0.25 to 1.0 eV too low, and Fe's mean surface energy matched measurement; other magnets' are untested."}, "notes": ["The slab was started in the crystal's magnetic order, and no other was tried at the face.", "Its f electrons can settle in other orbitals than the crystal's, which isn't checked directly. In our tests that moved a metal's surface energy by about 0.1 J/m², and made an oxide's far too high.", "The surface stress is rough: in our test on one face of a metal, it went from 0.8 to 1.9 N/m with the mesh and the thickness.", "The moments are sizes, for each element's outermost atoms, however deep those lie. Each is within a sphere whose radius is about 0.4 of its atom's shortest bond, so a change in that bond at the face changes the value by that alone.", "The cut breaks 13.8 Ce–In (3.35 to 3.75 Å), 13.8 In–In (2.96 to 3.66 Å), 5.9 Pd–In (2.69 to 2.81 Å) and 2.0 Ce–Pd (3.54 Å) bonds per nm², for the two new faces together.", "The slab is bare and stoichiometric. A learned potential (PET-OMat) chose its cut and starting positions, from which r²SCAN relaxed it. A reconstruction may have been missed, and no other thickness was tried.", "The remaining notes are on the crystal's structure and ground state.", "r²SCAN leaves the 4f electron of trivalent Ce at the Fermi level, which can make an insulator a metal. A partly filled 4f shell has several states in r²SCAN, and a calculation can end in one that is up to 0.1 eV per atom above the lowest.", "r²SCAN can give a metal moments that are too large, or that the real one lacks, and can choose the wrong order."], "caution": "The crystal's structure or ground state is in some doubt; see the notes after the results.", "values": {"surface_energy_J_per_m2": 0.81, "work_function_eV": 4.01, "tensile_surface_stress_averaged_over_directions_N_per_m": 1.3, "outer_atoms_move_out_from_slab_middle_A": {"In": -0.01}, "moment_within_spheres_of_topmost_atoms_μB": {"Ce": 1.07}, "their_moment_within_spheres_in_the_crystal_μB": {"Ce": 1.05}}, "structure": {"cell": {"a": 4.568, "b": 17.077, "c": 7.319}, "sites": [["Ce", "4c", 0, 0.3826, 0.25], ["Pd", "4c", 0, 0.724, 0.25], ["In", "4a", 0, 0, 0], ["In", "4c", 0, 0.5695, 0.25], ["In", "8f", 0, 0.184, 0.0476]], "relaxed_in": "r²SCAN", "starting_structure": "a calculated one from the Materials Project", "slab": {"atoms": 96, "thickness_A": 11.3, "surface_cell": {"a": 13.17, "b": 16.03, "gamma": 106.2}}}, "ground_state": {"method": "r²SCAN", "program": "dft", "energy_above_hull_meV_per_atom": 0, "magnetic_order": "antiferromagnetic", "kind_of_order_is_decided_in_this_method": false}, "notes_on_the_results": {"notes": ["The remaining notes are on the crystal's structure and ground state.", "The magnetic order is undecided, since the states that were compared may fill their orbitals differently."]}, "run_times": {"this_property": ["The learned potential PET-OMat, first guess at the structure, which DFT may not use (24 atoms): 14 s on 4 vCPUs (AMD EPYC).", "The learned potential PET-OMat, screening and relaxations of candidate slabs, 3 runs (at most 96 atoms): from 73 s (1 face) to 5.1 min (12 faces) on 16 vCPUs, summing to 8.2 min.", "r²SCAN relaxation in a fixed cell, 6 runs (spin-polarised, cell with vacuum): from 10 min to 17 min (both of those: 48 atoms, 20 k-points, 6 steps) on 16 vCPUs (AMD EPYC), summing to 84 min.", "r²SCAN single point, 7 runs (spin-polarised): from 4.2 min (24 atoms, 378 k-points) to 33 min (48 atoms, 42 k-points, cell with vacuum) on 16 vCPUs, summing to 1.8 h.", "r²SCAN single point (24 atoms, 392 k-points, spin-polarised): 14 s on one H100 GPU.", "r²SCAN single point (48 atoms, 42 k-points, spin-polarised, cell with vacuum): 6.9 min on 32 vCPUs (AMD EPYC).", "Together these used 57 vCPU-hours and 14 s of an H100.", "These runs were for 6 cuts of its faces together."]}}